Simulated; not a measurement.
{"title": "A matched pair for the selective deposition of W: WCl₅, with Hacac as the inhibitor, on TiN(100) and on SiO₂", "precursor": "WCl₅ [tungsten pentachloride]", "inhibitor": "Hacac [acetylacetone (enol)]", "co-reactant": "H₂ [hydrogen]", "series": ["Selective deposition: each precursor, after Hacac [acetylacetone (enol)], on two surfaces. The first is bare TiN(100), and the second is amorphous SiO₂ with 4.1 OH per nm²", "Selective deposition: WCl₅ [tungsten pentachloride], after each inhibitor, on two surfaces. The first is bare TiN(100), and the second is amorphous SiO₂ with 4.1 OH per nm²"], "method": "Plane-wave PAW DFT, on periodic slabs. Learned potentials quenched any glass and proposed the poses and paths, and r²SCAN+rVV10 refined the lowest, so it gives the structures, bond lengths and charges. The other functionals' energies are single points on those structures, with hybrids only where the slab has a gap. A lower pose or path may exist, and only a few sorts of first reaction were searched. On a layer those were up to three sorts at what is left of the surface, and one attack on the inhibitor.", "known_errors": "Such calculations failed our test of whether they predict a measured selectivity. A kinetic rule, which we fixed beforehand, turned their energies into a call of growth on one surface, on the other, or with no selectivity. It was right for 22 of 50 published cases (44%), where always saying “no selectivity” is right for 25. Of the 25 selective cases it got 6 and had 3 backwards, and it called 9 of the other 25 selective. Where all the functionals agreed it was right for 19 of 38. On 24 further cases it got 11, as does that same guess. This tests the slabs, the energies and that rule together, and says nothing of any one energy's accuracy. The simpler comparisons of rates that are given here weren't tested themselves, and neither they nor the methods' agreement should be read as a forecast of whether or where a film grows. Each surface is one small, ideal patch, which is taken to stay as it is. A rate is that of the most reactive site that was found, however scarce, so a face with few such sites can seem as reactive as one with many. Steps, grain boundaries, dirt, later reactions, the precursor's decomposition in the gas and the growth of nuclei are left out, so a ratio of first steps' rates isn't a film's selectivity. This method's transition states missed our check against measurements: r²SCAN+rVV10 put 18 of 19, mostly of small molecules on silicon and metals, lower against the gas than experiments do, and was off by 0.38 eV on average (76% of their mean size, or 3.7 decades in a rate at 250 °C), and rev-vdW-DF2 by 0.30 eV (59%). A second check judged r²SCAN+rVV10's mean errors by pass marks that we fixed beforehand. Its measurements are mostly of small molecules, and its desorptions mostly of weakly bound ones, near 200 K. The 55 free-energy barriers to desorption from metals were 22% off, mostly too high, which passes, but is no better than guessing one value for all (rev-vdW-DF2 was 30% off, mostly too low, and misses). Without Au and Ag r²SCAN+rVV10's error is 32%, which would miss. The 31 on bare oxides and graphite were 18% off, which passes (rev-vdW-DF2 was 29% off, and misses). The 20 prefactors of desorption were 1.5 decades off, mostly too high, which only just passes, but is no better than guessing one value for all. The 16 free-energy barriers to a first reaction on metals were 26% off, mostly too low, which misses (rev-vdW-DF2 was 26% off, mostly too low, and misses). The 14 free-energy barriers to a layer's decomposition on metals were 51% off, mostly too high, which misses, and is no better than guessing one value for all (rev-vdW-DF2 was 50% off, and misses). The worst was four times too high, in a perfect layer that left its fragments no free site, and 3 more layers gave no value. The 10 chances that a precursor reacts at a collision were 4.2 decades off, too high in 8, which misses, and is no better than guessing one value for all (rev-vdW-DF2 was 4.0 decades off, too high in 8, and misses). About half of those references are our estimates from the dose that saturates a face, whereas the calculation is for its best site. The 12 chances that H₂ or CH₄ reacts at a collision with a metal were 1.6 decades off, too high in 12, which passes (rev-vdW-DF2 was 1.0 decades off, too high in 10, and passes). The 43 full layers' densities were 27% off, which misses. On metals the outcome was right for 42 of 43 molecules that react on heating, and 18 of 27 that leave whole, which misses. Another 5 of its slowest cases hadn't ended. No rate was checked for a precursor of Mo, Ru or Hf, on a native oxide, or for any precursor on a layer. The SiO₂ slab isn't in its lowest form. The values here count from the slab as it was prepared, unless they say otherwise.", "definitions": "Energies are electronic ones, in eV, with no zero-point term. A binding energy, a top and a reaction energy count from the surface and the molecule apart, and are negative where they lie lower. A reaction's top is its highest saddle, or what stands in for one, and its products may lie higher still. Its barrier is that top above the whole molecule's bound state, as it's given. No barrier was searched between that state and the gas or a path's start, so the desorption barrier is taken as the binding's size. A reaction's values are those of the site where its path was followed, and its product may lie lower at another. A table of the fastest reaction's rates takes each method's own fastest at each temperature. But on a layer each reaction's way in from the gas was followed too, and gives the top where it's the harder step. A layer's loss counts from the intact layer, with any co-reactant apart. It's that of one of the better-held molecules, so a weaker one may go sooner, and the last ones later. A method that has no value for it is given r²SCAN+rVV10's in the fates. Those and the uptakes are a freshly dosed layer's, before any co-reactant. A star marks what is bound to the surface, and ·H a molecule or ligand that has taken up a hydrogen.", "rates": {"about": "Rates are by transition-state theory, from each named method's energies on r²SCAN+rVV10's structures, with a value for each temperature. The spread is the range of the methods' logarithms. rev-vdW-DF2 and optB88-vdW are close kin, so their agreement shows little. Gases are ideal, with their translation, rigid rotation, symmetry number and spin. Calculated vibrations are r²SCAN+rVV10's harmonic ones, of the whole molecule and of the surface's light atoms that it engages. A small imaginary one counts as real, and any under 50 cm⁻¹ is raised to that. Vibrations from the clean face are r²SCAN+rVV10's harmonic ones for the same sort of state without the inhibitor, so they leave out any entropy that crowding takes. Estimated vibrations come from a rule of ours, which turns a gas's rigid motions into soft vibrations and is fitted to calculated ones, so their prefactors are only typical ones. On 919 calculated states, most of them outside that fit, it misses the free energy's thermal part by 12% on average (about 13-fold in a rate at 280 °C), and by far more with bulky ligands, so it's shifted to match a like calculated state where there is one. Every site is taken to cover 0.2 nm², to match the calculated one, to ignore its neighbours and to trap each molecule that strikes it while it's empty. Desorption follows from that by detailed balance. “At once” marks a constant over kT/h, about 10¹³ s⁻¹, where this theory fails and no spread is given. A reaction's rate is how fast an unreacted site is converted for good, if that were its only reaction. A product can fall back until its by-product leaves, or until a further step uses it up, which is assumed to take a second. Only the time that a site spends unreacted is counted, so a rate can exceed that step's. A layer's group that leaves as a molecule counts as lost only once it's in the gas. An H atom that splits off an arriving molecule on a metal is assumed not to return. The rate includes the wait for a molecule, so it can't exceed the collisions, and methods that all reach that limit may still differ on the barrier. Tunnelling, other conformers and a weakly bound molecule's free gliding are left out, so the spread isn't the whole error. These are single steps on an ideal face, and not rates of growth.", "celsius": [250, 400, 550], "pressures_Pa": {"precursor": 10, "inhibitor": 100, "co-reactant": 100}}, "surfaces": {"TiN(100)": {"is": "bare TiN(100)", "work_function_eV": {"r²SCAN+rVV10": 2.79}}, "SiO₂": {"is": "amorphous SiO₂ with 4.1 OH per nm²", "note": "This is one patch of 1.5 nm² of one glass, whose sites differ from each other and from other patches'. It has strained small rings, and hollows about 5 Å deep.", "slab's_band_edges_from_the_vacuum_eV": {"r²SCAN+rVV10": {"highest_filled": -8.15, "lowest_empty": -1.93}, "HSE06-D3(BJ)": {"highest_filled": -9.09, "lowest_empty": -1.75}}}}, "precursor_on_the_clean_surfaces": {"TiN(100)": {"cell": "1.16 nm², 104 atoms before the gas, 3×3 k-points and 510 eV", "whole_molecule": {"held_by": "1 bond between its W and the face's N and 4 bonds between its Cl and the face's Ti", "shortest_distances_Å": {"its W to the face's N": 2.14, "its Cl to the face's Ti": 2.42}, "its_most_stretched_bond": "W–Cl, by 9%", "bader_charge_of_the_bound_molecule_e": -1.29, "binding_energy_eV": {"r²SCAN+rVV10": -5.82, "rev-vdW-DF2": -5.18, "optB88-vdW": -5.33, "spread": "0.64 eV (11%)"}, "vibrations": "calculated", "desorption": {"log10_prefactor_per_second_at_400_C": 19.2, "log10_rate_constant_per_second": {"r²SCAN+rVV10": [-35.5, -23.3, -15.6], "rev-vdW-DF2": [-29.3, -18.5, -11.6], "optB88-vdW": [-30.8, -19.7, -12.6], "spread": [6.2, 4.8, 4.0]}}}, "fastest_reaction_by_r²SCAN+rVV10_at_400_C": {"equation": "WCl₅ → WCl₄* + Cl*", "doubts": ["Some of these results are doubtful; see the notes after them."], "sort": "scission of its W–Cl bond", "lengths_at_its_top_Å": {"W–Cl, parting": 3.32}, "bader_charge_of_the_gas's_atoms_at_its_end_e": -1.61, "reaction_energy_eV": {"r²SCAN+rVV10": -5.9, "rev-vdW-DF2": -5.25, "optB88-vdW": -5.43, "spread": "0.65 eV (11%)"}, "vibrations": "calculated", "log10_prefactor_per_second_at_400_C": 12.8, "notes_on_the_results": {"doubts": ["By r²SCAN+rVV10 at 400 °C its product mostly falls back, so its rate rests on the assumed further step, and would be higher if that is quicker."]}}}, "SiO₂": {"whole_molecule": {"held_by": "1 bond between its W and the face's O and 3 hydrogen bonds between its Cl and the face's H", "shortest_distances_Å": {"its W to the face's O": 2.2, "its Cl to the face's H": 2.15}, "its_most_stretched_bond": "W–Cl, by 5%", "bader_charge_of_the_bound_molecule_e": -0.04, "binding_energy_eV": {"r²SCAN+rVV10": -1.17, "rev-vdW-DF2": -0.98, "optB88-vdW": -1.15, "HSE06-D3(BJ)": -1.2, "spread": "0.22 eV (19%)"}, "vibrations": "calculated", "desorption": {"log10_prefactor_per_second_at_400_C": 17.8, "log10_rate_constant_per_second": {"r²SCAN+rVV10": [7.5, 9.8, 11.3], "rev-vdW-DF2": [9.3, 11.2, 12.4], "optB88-vdW": [7.7, 10.0, 11.4], "HSE06-D3(BJ)": [7.2, 9.6, 11.0], "spread": [2.1, 1.6, 1.4]}}}, "fastest_reaction_by_r²SCAN+rVV10_at_400_C": {"equation": "O–H* + WCl₅ → O–WCl₄* + HCl", "doubts": ["Some of these results are doubtful; see the notes after them."], "sort": "exchange of its Cl with the face's O–H", "lengths_at_its_top_Å": {"O–H, parting": 2.39, "H–Cl, forming": 1.3, "W–O, forming": 1.86}, "reaction_energy_with_the_by_product_in_the_gas_eV": {"r²SCAN+rVV10": -0.64, "rev-vdW-DF2": -0.42, "optB88-vdW": -0.58, "HSE06-D3(BJ)": -0.64, "spread": "0.22 eV (34%)"}, "the_same_with_the_product_settled_to_a_lower_form_which_the_rates_do_not_use_eV": {"r²SCAN+rVV10": -0.91, "rev-vdW-DF2": -0.72, "optB88-vdW": -0.87, "HSE06-D3(BJ)": -0.96, "spread": "0.24 eV (26%)"}, "desorption_barrier_of_the_by_product_eV": "The products lie under 0.1 eV higher apart than where the path ended, which may be a strained state.", "vibrations": "calculated", "log10_prefactor_per_second_at_400_C": 13.7, "notes_on_the_results": {"doubts": ["Another proposed path, which might be lower, came to nothing in DFT.", "Its saddle is very loose, or another motion's."]}}, "other_reactions": [{"equation": "WCl₅ → WCl₄* + Cl*", "r²SCAN+rVV10": {"reaction_energy_eV": -1.25}}]}}, "inhibitor_on_the_clean_surfaces": {"TiN(100)": {"cell": "1.16 nm², 104 atoms before the gas, 3×3 k-points and 540 eV", "whole_molecule": {"held_by": "2 bonds between its O and the face's Ti and 1 bond between its C and the face's Ti", "shortest_distances_Å": {"its O to the face's Ti": 1.99, "its C to the face's Ti": 2.27}, "its_most_stretched_bond": "C–O, by 14%", "bader_charge_of_the_bound_molecule_e": -1.17, "binding_energy_eV": {"r²SCAN+rVV10": -2.19, "rev-vdW-DF2": -1.7, "optB88-vdW": -1.95, "spread": "0.49 eV (22%)"}, "vibrations": "calculated", "desorption": {"log10_prefactor_per_second_at_400_C": 19.6, "log10_rate_constant_per_second": {"r²SCAN+rVV10": [-0.6, 4.0, 6.8], "rev-vdW-DF2": [4.1, 7.6, 9.7], "optB88-vdW": [1.8, 5.8, 8.3], "spread": [4.7, 3.6, 2.9]}}}, "fastest_reaction_by_r²SCAN+rVV10_at_400_C": {"equation": "Hacac → acac* + H*, by O–H scission, with the H going to the face's N", "doubts": ["Some of these results are doubtful; see the notes after them."], "sort": "scission of its O–H bond at the face's N", "lengths_at_its_top_Å": {"O–H, parting": 1.14, "H–N, forming": 1.37}, "bader_charge_of_the_gas's_atoms_at_its_end_e": -0.5, "vibrations": "calculated", "log10_prefactor_per_second_at_400_C": 14.4, "notes_on_the_results": {"doubts": ["By r²SCAN+rVV10 at 400 °C its H could return within a second, so its rate holds only if that H is carried off."]}}, "other_reactions": [{"equation": "Hacac → C₅H₇O₂* + H*, by C–H scission, with the H going to the face's N", "notes_on_the_results": {"doubts": ["At 400 °C its product mostly falls back."]}}]}, "SiO₂": {"whole_molecule": {"held_by": "1 hydrogen bond between its O and the face's H", "shortest_distances_Å": {"its O to the face's H": 1.67}, "bader_charge_of_the_bound_molecule_e": 0.05, "binding_energy_eV": {"r²SCAN+rVV10": -1.15, "rev-vdW-DF2": -1.07, "optB88-vdW": -1.32, "HSE06-D3(BJ)": -1.18, "ωB97M-V": -1.15, "spread": "0.25 eV (22%)"}, "vibrations": "calculated", "desorption": {"log10_prefactor_per_second_at_400_C": 17.9, "log10_rate_constant_per_second": {"r²SCAN+rVV10": [7.9, 10.2, 11.5], "rev-vdW-DF2": [8.7, 10.8, 12.1], "optB88-vdW": [6.3, 8.9, 10.5], "HSE06-D3(BJ)": [7.6, 9.9, 11.4], "ωB97M-V": [7.9, 10.2, 11.6], "spread": [2.4, 1.9, 1.6]}}}, "fastest_reaction_by_r²SCAN+rVV10_at_400_C": {"equation": "OH* + Hacac → acac* + H₂O", "doubts": ["Some of these results are doubtful; see the notes after them."], "sort": "condensation of its O–H with the face's O–H group", "lengths_at_its_top_Å": {"O–H, parting": 1.37, "Si–O, parting": 1.82, "H–O, forming": 1.07, "Si–O, forming": 1.77}, "desorption_barrier_of_the_by_product_eV": {"r²SCAN+rVV10": 0.53, "rev-vdW-DF2": 0.36, "optB88-vdW": 0.45, "HSE06-D3(BJ)": 0.33, "ωB97M-V": 0.49, "spread": "0.20 eV (38%)"}, "vibrations": "calculated", "log10_prefactor_per_second_at_400_C": 11.8, "notes_on_the_results": {"doubts": ["A stretch of its way has no located saddle, and a higher one may lie there."]}}, "other_reactions": [{"equation": "Hacac → acac* + H*, by O–H scission, opening one of the face's Si–O bonds", "notes_on_the_results": {"doubts": ["At 400 °C its product mostly falls back."]}}]}}, "inhibitor_layers": {"TiN(100)": {"form": "a layer of C₅H₇O₂ from Hacac, held by O–Ti bonds (Hacac → C₅H₇O₂* + ½ H₂)", "doubts": ["Some of these results are doubtful; see the notes after them."], "molecules_in_the_cell": 6, "molecules_per_nm2": 3.4, "height_Å": 5.0, "bonds_to_the_face": {"O–Ti": {"for_each_molecule": 2.0, "mean_Å": 1.98}}, "share_of_the_face_hidden_from_above": 0.95, "widest_opening_from_above_Å": 0.7, "widest_opening_with_one_missing_Å": 2.2, "energy_of_adding_the_first_eV": {"r²SCAN+rVV10": -2.22, "rev-vdW-DF2": -1.87, "optB88-vdW": -2.12, "spread": "0.35 eV (16%)"}, "loss_by_H₂": {"equation": "C₅H₇O₂* + H₂ → Hacac + H*", "reaction_energy_with_the_by_product_in_the_gas_eV": {"r²SCAN+rVV10": 2.23, "rev-vdW-DF2": 1.91, "optB88-vdW": 2.25, "spread": "0.34 eV (15%)"}, "vibrations": "calculated", "log10_rate_per_molecule_per_second": {"r²SCAN+rVV10": [-11.6, -6.8, -4.0], "rev-vdW-DF2": [-9.2, -6.4, -4.7], "optB88-vdW": [-11.8, -7.1, -4.7], "spread": [2.6, 0.7, 0.7]}}, "notes_on_the_results": {"doubts": ["The program warned of the cell with 3 molecules (density in vacuum).", "The program warned of the cell with 4 molecules (density in vacuum).", "The program warned of the cell with 5 molecules (density in vacuum).", "The program warned of the cell with 7 molecules (density in vacuum).", "The program warned of the layer with a hole (density in vacuum)."]}}, "SiO₂": {"doubts": ["Some of these results are doubtful; see the notes after them."], "molecules_in_the_cell": 1, "molecules_per_nm2": 0.7, "height_Å": 4.3, "bonds_to_the_face": {"O–Si": {"for_each_molecule": 2.0, "mean_Å": 1.82}}, "hydrogen_bonds": {"the face's O–H to its O": {"for_each_molecule": 1.0, "mean_Å": 1.97}}, "share_of_the_face_hidden_from_above": 0.24, "widest_opening_from_above_Å": 8.0, "face's_protons_left_in_the_cell": {"O–H": 7}, "energy_of_adding_the_first_eV": {"r²SCAN+rVV10": -1.19, "rev-vdW-DF2": -1.0, "optB88-vdW": -1.19, "HSE06-D3(BJ)": -1.16, "ωB97M-V": -1.25, "spread": "0.25 eV (21%)"}, "notes_on_the_results": {"doubts": ["By r²SCAN+rVV10 this form wouldn't be taken up in 100 s at 100 Pa and then stay for a second, between 100 and 300 °C, so the layer may not form.", "The layer that we call full hides 24% of the face, not counting the face's own groups, and has an opening 8.0 Å wide. One more molecule can be added, and only our criterion on its energy stops the layer there."]}}}, "precursor_on_a_full_layer": {"TiN(100)": {"cell": "1.78 nm², with 244 atoms in the slab and its layer, 2×2 k-points and a cutoff of 540 eV", "doubts": ["Some of these results are doubtful; see the notes after them."], "whole_molecule": {"held_by": "the charge that it has traded with the surface, with no bond or hydrogen bond, going by distances", "shortest_distances_Å": {"its Cl to an inhibitor's H": 2.63}, "height_of_its_W_above_the_undisturbed_layer's_highest_heavy_atom_Å": 3.2, "bader_charge_of_the_bound_molecule_e": -0.81, "binding_energy_eV": {"r²SCAN+rVV10": -1.79, "rev-vdW-DF2": -1.4, "optB88-vdW": -1.64, "spread": "0.39 eV (22%)"}, "vibrations": "estimated", "desorption": {"log10_prefactor_per_second_at_400_C": 17.0, "log10_rate_constant_per_second": {"r²SCAN+rVV10": [1.1, 4.6, 6.9], "rev-vdW-DF2": [4.8, 7.6, 9.3], "optB88-vdW": [2.5, 5.8, 7.8], "spread": [3.7, 3.0, 2.4]}}}, "fastest_reaction_by_r²SCAN+rVV10_at_400_C": {"equation": "[C₅H₇O₂]* + WCl₅ → Cl* + [C₅H₇O₂]WCl₄*, where the inhibitor's group is in square brackets", "doubts": ["Some of these results are doubtful; see the notes after them."], "sort": "an attack at the O that anchors the inhibitor, with a ligand going to the face's Ti", "lengths_at_its_top_Å": {"W–Cl, parting": 2.66, "W–O, forming": 2.51, "Cl–Ti, forming": 2.5}, "reaction_energy_eV": {"r²SCAN+rVV10": -1.2, "rev-vdW-DF2": -0.99, "optB88-vdW": -1.19, "spread": "0.21 eV (17%)"}, "vibrations": "estimated", "log10_prefactor_per_second_at_400_C": 10.6, "notes_on_the_results": {"doubts": ["By r²SCAN+rVV10 at 400 °C its product mostly falls back, so its rate rests on the assumed further step, and would be higher if that is quicker.", "Other bonds changed too, or an inhibitor was pushed up, and the energies include that."]}}, "other_reactions": [{"equation": "WCl₅ → WCl₄* + Cl*", "r²SCAN+rVV10": {"reaction_energy_eV": -0.99}, "notes_on_the_results": {"doubts": ["At 400 °C its product mostly falls back."]}}], "notes_on_the_results": {"doubts": ["The bound precursor is partly or wholly an ion, with no bond to the face or the layer. Such ions repel, so this binding holds only for about one to a cell, and doesn't show that they would fill the sites. No hybrid checked that transfer of charge, which semilocal functionals tend to overstate."]}}, "SiO₂": "It wasn't calculated, since this layer isn't shown to stay at any of these temperatures, by any of the methods."}, "precursor_on_a_layer_with_one_molecule_missing": {"TiN(100)": {"cell": "1.78 nm², with 230 atoms in the slab and its layer, 2×2 k-points and a cutoff of 540 eV", "not_searched": ["No further reaction was searched, since in the learned potential the precursor reacts freely with the face itself."], "whole_molecule": {"held_by": "bonding of its Cl to the face's Ti, bonding of its W to an inhibitor's O and bonding of its W to the face's N", "shortest_distances_Å": {"its Cl to the face's Ti": 2.41}, "height_of_its_W_above_the_undisturbed_layer's_highest_heavy_atom_Å": -1.9, "bader_charge_of_the_bound_molecule_e": -1.3, "binding_energy_eV": {"r²SCAN+rVV10": -2.79, "rev-vdW-DF2": -2.29, "optB88-vdW": -2.57, "spread": "0.50 eV (18%)"}, "vibrations": "estimated", "desorption": {"log10_prefactor_per_second_at_400_C": 19.6, "log10_rate_constant_per_second": {"r²SCAN+rVV10": [-6.4, -0.6, 3.1], "rev-vdW-DF2": [-1.7, 3.1, 6.1], "optB88-vdW": [-4.3, 1.0, 4.4], "spread": [4.7, 3.7, 3.0]}}}}, "SiO₂": "It wasn't calculated, since this layer isn't shown to stay at any of these temperatures, by any of the methods."}, "comparison": {"about": "These are calculated steps on ideal slabs, and no forecast of whether or where a film grows, even where the methods agree. A rule that we built on such steps called 22 of 50 published cases of selective deposition rightly (44%), where always saying “no selectivity” gets 25. What follows comes from the same states as the rates above. The precursor's uptake is how often an empty site gains it for at least a second. Where the bound molecule stays that long, every collision is assumed to count, less any that a calculated saddle before that state turns back. Otherwise it's the collisions times the chance of its likeliest reaction that leaves its central atom there. It has a range where a product can fall back or carry that atom off, or where the whole molecule, if it ignored its neighbours, would fill most sites but leaves within a second, as the further step that uses that state up takes a second or no time. Where r²SCAN+rVV10 has a by-product leave within that second, its calculated exit is the further step, and gives no range. By our own criterion the inhibitor stays where a lone molecule takes the layer's form within 100 s at 100 Pa, and then can't return to the gas within a second. A form that loses an H to a metal, or an acidic one to a bare metallic nitride's N or a metal's adsorbed O (whose hop to the metal is assumed), stays instead unless it's over 0.2 eV uphill in free energy, with that H adsorbed or gone as H₂ at 0.1 Pa, and always where we lack the H's energy. The layer is then taken to be complete, unless heat removes one of its molecules, or takes one over the top of a scission on a metal (other than a β hydrogen's), within a second, which may only thin it, and the precursor then has no rate. Nor has it where a form that wouldn't last crosses such a top, or loses one of two fragments other than H, sooner than it returns to the gas. Otherwise, where no form stays the surface is taken to be clean, though a few molecules may still break there, and where only another form does, whose layer wasn't calculated, the precursor has no rate. A layer is full by our own cut-off on what a further molecule gains, and a missing molecule's site is as it was before the inhibitor came. Further bonds, cross-links and reactions of a molecule's leftover ligands are left out, and only a few sorts of loss were searched. A form that has given off a by-product is assumed not to return, though on a hydroxylated oxide it might, by taking a neighbouring OH's proton.", "the_inhibitor's_fate": {"TiN(100)": {"note": "These leave out its decomposition, which has no calculated rate.", "r²SCAN+rVV10": ["stays unless it decomposes", "stays unless it decomposes", "stays unless it decomposes"], "rev-vdW-DF2": ["stays unless it decomposes", "stays unless it decomposes", "stays unless it decomposes"], "optB88-vdW": ["stays unless it decomposes", "stays unless it decomposes", "stays unless it decomposes"]}, "SiO₂": {"r²SCAN+rVV10": ["doesn't stay", "doesn't stay", "doesn't stay"], "rev-vdW-DF2": ["doesn't stay", "doesn't stay", "doesn't stay"], "optB88-vdW": ["doesn't stay", "doesn't stay", "doesn't stay"], "HSE06-D3(BJ)": ["doesn't stay", "doesn't stay", "doesn't stay"], "ωB97M-V": ["reacts too slowly to stay", "doesn't stay", "doesn't stay"]}}, "log10_of_the_precursor's_uptake_on_TiN(100)_over_that_on_SiO₂": {"without the inhibitor": {"r²SCAN+rVV10": [0.1, 0.7, 1.2], "rev-vdW-DF2": [1.3, 2.0, 2.3], "optB88-vdW": [0.1, 0.7, 1.2], "spread": [1.2, 1.3, 1.1]}}, "at_400_C": {"the inhibitor": "By r²SCAN+rVV10, on TiN(100) the inhibitor stays unless it decomposes, and on SiO₂ it doesn't stay. On TiN(100) the layer's form lasts only if the H that it loses is carried off. On TiN(100) no rate is given for the layer's loss by heat. On SiO₂ the inhibitor would react in about 10^3.0 s, so a longer dose or a slightly lower barrier would leave some of it.", "without the inhibitor": "By r²SCAN+rVV10, on TiN(100) the precursor binds by 5.8 eV and stays, and is assumed to be taken up at every collision, which is an upper limit, as any barrier on its way in is left out. On SiO₂ the precursor is taken up by reacting (O–H* + WCl₅ → O–WCl₄* + HCl), at about 10^3 s⁻¹. Its calculated uptake is within tenfold on the two by r²SCAN+rVV10 and optB88-vdW, but at least tenfold faster on TiN(100) by rev-vdW-DF2. It's over 1 s⁻¹ on both by all 3 methods."}}, "run_times": {"about": "Measured hours of all the calculations that this pair draws on, most of which other records share. A card is a GPU.", "programs": ["dft", "dft", "PET-MAD-S 1.6.0", "simple-dftd3 1.7"], "r²SCAN+rVV10": {"core_hours": 1696.76}, "rev-vdW-DF2": {"core_hours": 141.46}, "optB88-vdW": {"core_hours": 159.9}, "HSE06-D3(BJ)": {"core_hours": 24.93, "card_hours": 0.06}, "ωB97M-V": {"core_hours": 0.38, "card_hours": 0.12}, "searches, and other runs": {"core_hours": 566.56, "card_hours": 0.25}}}